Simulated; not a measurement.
{"formula": "SrCrO4", "space_group": "I4_1/a", "property": "point defect", "of": {"defect": "F on O's site"}, "method": {"name": "r²SCAN supercell at one k-point, searched from several starting structures in PBEsol, corrected for its size, and set against HSE06's band edges", "program": "VASP 6.6.1, with our DFT code for the band edges and the permittivity, and pydefect 0.10.1 for the correction"}, "notes": ["Charges from +1 to −1 were calculated, in a supercell of 60 atoms whose images lie 10.3 Å apart. There, at one mean-value k-point, away from Γ, VASP relaxed ten defect structures with PBEsol, and then, with r²SCAN, the best at each charge that the defect held. A relaxation stops, often at its first step in the second functional, once it is predicted to gain under 4 meV more in the first or 8 meV in the second, and that gain is counted. One that runs out of steps may have up to 50 meV left. The size correction (after Kumagai and Oba) uses a static permittivity of 8.1 to 12.0 by axis.", "Each charge's spin was chosen at a k-point that splits degenerate levels, and in PBEsol unless another came close there, so a higher one may be the true one. Only the nearest neighbours are listed, so longer bonds may be left out. In such a compound of Cr, HSE06's gap may be too wide as well as too narrow, and the levels' depths err with it. The edges' error also passes into the formation energies of charged states, and of those with a shallow or localised carrier.", "The remaining notes are on the crystal's structure and ground state.", "In a chromate or an alkali metal's vanadate, the gap in r²SCAN can be too wide, as four were by 15 to 23% in our tests."], "caution": "Some of these results are doubtful; see the notes after them.", "values": {"host_band_gap_eV": 3.85, "stable_charges": [1, 0], "further_charges_may_be_stable": true, "transition_levels": [{"charges": "+1/0", "above_valence_band_eV": 2.37, "below_conduction_band_eV": 1.48}], "formation_energy_with_fermi_level_at_valence_band_top_eV": {"+1": -1.22, "0": 1.15}, "formation_energy_with_fermi_level_in_mid_gap_eV": 0.71, "growth_for_these_energies": {"favours_the_defect": "most", "chemical_potentials_from_elements_at_0_K_eV": {"F": -3.16, "O": -1.1}, "in_equilibrium_with": ["O₂ gas at 1000 K and 1 bar", "solid Cr₂O₃ from the Materials Project", "solid SrF₂ from the Materials Project"]}, "unpaired_electrons": {"+1": 0, "0": 1}, "capture_of_a_carrier": {"charge_before": 0, "captures": "hole", "zero_phonon_line_eV": 2.37, "relaxation_energy_eV": 0.98, "mean_phonon_energy_meV": 74, "huang_rhys_factor": 13.2, "classical_barrier_to_nonradiative_capture_eV": 0.49, "emission_peak_if_radiative_eV": 1.38, "emission_width_at_300_K_eV": 0.67}}, "structure": {"origin_choice": 2, "cell": {"a": 5.189, "c": 12.325}, "sites": [["Sr", "4a", 0, 0.25, 0.125], ["Cr", "4b", 0, 0.25, 0.625], ["O", "16f", 0.1067, 0.0101, 0.6995]], "relaxed_in": "r²SCAN", "starting_structure": "a calculated one from the Open Quantum Materials Database"}, "ground_state": {"method": "r²SCAN", "program": "our DFT code", "energy_above_hull_meV_per_atom": 14, "magnetic_order": "none"}, "notes_on_the_results": {"notes": ["Aligned by the mean electrostatic potential, HSE06's valence-band top lies 0.68 eV below r²SCAN's, and its conduction-band bottom 0.47 eV above r²SCAN's, whose gap is 2.70 eV with the supercell's settings. Unless it is said below, a deep level stays put while those edges move, so its depth changes by that edge's shift.", "At a charge of +1, it has 1 Cr at 1.77 Å, where O had 1 Cr at 1.64 Å. At a charge of 0, with one unpaired electron and 87% of the atoms' spin on one Cr, it has 1 Cr at 1.83 Å and 2 Sr at 2.56 to 2.63 Å, where O had 1 Cr at 1.64 Å and 2 Sr at 2.61 Å. At a charge of −1, with two unpaired electrons and 72% of the atoms' spin on one Cr, it has 1 Cr at 1.88 Å and 2 Sr at 2.54 Å, where O had 1 Cr at 1.64 Å and 2 Sr at 2.61 Å.", "At a charge of 0 the defect can capture a hole from the valence-band top, which frees 2.37 eV. The atoms then move, by 2.6 amu^½ Å in mass-weighted distance, and give 0.98 eV to phonons, so the emission peaks at 1.38 eV. Of that relaxation, 0.36 eV is the correction for the cell's size, mostly for the ions' polarisation beyond it. The motion and its forces are only those within the cell. By the forces that set off that motion, the phonons' mean energy is 74 meV, and so the Huang–Rhys factor is 13. That makes the band 0.64 eV wide at half its height in the cold, and 0.67 eV at 300 K. The two states' parabolas cross 0.49 eV up, which is the classical barrier to capture without light. Any error in HSE06's gap passes into these energies. Stiff modes rule the phonons' mean energy, so the Huang–Rhys factor is a lower bound. The hole is taken from its band's edge, though by this method it first traps itself in this crystal, by 0.45 eV, which would lower the zero-phonon line by as much. In our tests in GaN, this method's emission peaks were 0.15 to 0.9 eV too low.", "At a charge of −1, but for the move of the conduction-band bottom to HSE06's, electrons are bound hardly more deeply than in the perfect crystal, if at all, and may lie on the host. So that charge isn't counted. Whether a charge more negative than 0 is stable isn't known, since that turns on an energy that this method can't give.", "These numbers aren't settled, and are only for information. With the Fermi level at the valence-band top, the formation energy came out at 4.63 eV at a charge of −1. Counted from the valence-band top, the runs put the level (0/−1) at 3.48 eV.", "F₂ and O₂ are taken as no richer than at 1000 K and 1 bar, and all else is at 0 K. With the Fermi level less than 1.22 eV above the valence-band top its energy is below zero, so it would form until it had pushed the Fermi level back.", "The remaining notes are on the crystal's structure and ground state.", "The crystal lies 14 meV per atom above another structure of this formula, a measured one (COD 9014695) in space group P2_1/c."], "on_the_method": {"known_error": "Twenty donors' levels were 0.15 eV from measured ones on average, but the seven deeper than 0.1 eV were 0.4 off and the worst 1.4; formation energies were 0.5 eV off for Schottky and Frenkel pairs, nearly all in halides, and a like calculation of neutral oxygen vacancies was 0.8 eV off."}}, "run_times": {"this_property": ["Our DFT code, r²SCAN single point (12 atoms, 75 k-points): 6 s on 4 vCPUs (Intel Xeon 6975P-C).", "Our DFT code, HSE06 single point with band energies (12 atoms, 75 k-points, bands at 2 k-points): 30 s on 16 vCPUs (Intel Xeon).", "Our DFT code, r²SCAN single point with band energies (12 atoms, 128 k-points, bands at 4 k-points): 11 s on 4 vCPUs (Intel Xeon).", "Our DFT code, r²SCAN DFPT Γ-point phonons, permittivity and Born charges with their ground state (12 atoms, 128 k-points, further k-points of its own for the field's response): 23 s on 16 vCPUs (AMD EPYC).", "pydefect, finite-size charge corrections, 12 runs: 2 to 3 s each on 4 vCPUs, summing to 26 s.", "Its runs, timed or not, include those on the perfect crystal, and any on an element, but not those behind its hull of competing phases."]}}